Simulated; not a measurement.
{"material": "amorphous SiO₂/largely crystalline HfO₂ with an oxide layer of 50% La and 50% Th", "family": "dipole layers between amorphous silica and largely crystalline hafnia", "design": {"dopant": "Th", "codopant": "La", "share": 50}, "added_cations_1e14_per_cm2": {"La": 3.63, "Th": 3.63}, "method": "Learned potentials made this structure. NEP89 quenched the two films, and PET-MAD relaxed them, and then, with every mass set to 25 u, melted the middle of the stack at 5000 K, held it at 3200 K for 4.5 ps, cooled it to 1400 K in 9 ps and then to 100 K, and relaxed it. r²SCAN at 500 eV (PAW, Γ point, dipole correction) then relaxed it for up to 12 steps, towards 0.12 eV/Å. Atoms tagged 0 stayed where the potentials put them, and those tagged 2 moved as one body. The undoped stacks' and crystalline oxides' values were calculated beforehand in the DFT code, with the same PAW files. A threshold shift is the vacuum step of a blank, which is the same stack with a layer of HfO₂, less this stack's.", "check_against_measurements": "This method missed its check: for six elements, differences between mean shifts were 0.32 V off, where 0.25 was allowed and predicting no change gives 0.44. That supports a large change's direction, and not its size. The other quantities are unchecked. No measured shift was compared for Th.", "limits": "There is no silicon channel, gate metal or fixed charge, and the layer was put at the interface by hand. The potentials have no explicit long-range electrostatics. PET-MAD's energies favour large dipoles more than r²SCAN's do, so it probably exaggerates differences between layers. The slab's free faces can set its gap. The melt's height is fixed by an assumed volume for each oxide, which the added thickness mostly repeats.", "note": "This is one small glass. Its step scatters from glass to glass by 0.6 to 1.2 V, depending on the layer, so only the mean of many is a prediction. A state's shares are as the DFT code divides it among the atoms, and another division would give other shares.", "zero_of_the_shifts": "The blank only adds HfO₂ to HfO₂, which should shift nothing, yet its vacuum step lies 0.26 ± 0.05 V from that of the stack with no layer, for an unknown cause. So the zero of these shifts is unsure by about that much, and those from the blank were mostly more negative than the measured ones.", "threshold_shift_of_all_cells_V": {"mean": -0.472, "standard_error": 0.069, "cells": 128, "mean_from_the_stack_with_no_layer": -0.207}, "r2SCAN": {"vacuum_step_hafnia_less_silica_eV": -0.889, "slab_gap_eV": 4.474, "highest_filled_state_shares": {"O": 0.94, "Si": 0.0, "Hf": 0.03, "Th": 0.02, "La": 0.01}, "lowest_empty_state_shares": {"O": 0.39, "Si": 0.0, "Hf": 0.61, "Th": 0.0, "La": 0.0}, "threshold_shift_V": -0.4, "largest_force_left_eV_per_angstrom": 0.094, "dopants": {"La": {"effective_coordination_number": 5.05, "oxygen_bond_angstrom": 2.401, "share_of_its_oxygens_on_Si": 0.33, "share_of_its_oxygens_on_Hf": 0.56}, "Th": {"effective_coordination_number": 5.53, "oxygen_bond_angstrom": 2.333, "share_of_its_oxygens_on_Si": 0.45, "share_of_its_oxygens_on_Hf": 0.4}}, "Si_O_Si_bridges": 43, "oxygens_on_one_Si": 10, "O_O_bonds": 0}, "structure_from_the_learned_potentials": {"cell_angstrom": [10.5, 10.5, 30.0], "elements": "O O O Si O Si Si Si Si O O O Si O O Si O O Si O Si O O Si O Si O Si O Si O O O O O Si O O Si O Si O O O O O O Si O O O O O O O Si O Si Si Si Si O Si O O O O O Si O O O O Hf O Hf Hf O O O O O O O O O Hf Hf O O O Hf O Hf O O O O Hf O Hf O O O Hf O Hf Hf O O O O Hf Hf Hf O Hf Hf O Hf O O O Hf Hf Hf O O O Hf O Hf O O O O O O O O Hf O O O O O O Th La O La O La O Th O O Th O O Th O O O La O", "tags": "1010011110010111110000110000100011111101010100100001000111101011010101002212212212222111212111222221221121112122122111121111221212211121211112221111111111111111111111", "positions_angstrom": [[2.556, 5.017, 10.718], [8.64, 5.703, 7.774], [2.004, 9.748, 9.423], [5.654, 4.928, 6.964], [6.681, 10.021, 9.073], [5.375, 0.406, 8.935], [0.16, 3.818, 13.318], [3.743, 4.796, 11.872], [1.518, 4.744, 9.5], [6.353, 4.644, 8.41], [8.553, 8.902, 7.655], [0.735, 5.309, 13.296], [1.719, 0.686, 8.755], [7.918, 7.241, 12.949], [9.283, 3.842, 12.404], [9.548, 10.112, 11.569], [4.963, 1.024, 10.371], [0.444, 0.333, 11.942], [2.967, 1.622, 6.185], [2.766, 3.223, 5.874], [8.082, 9.222, 9.153], [2.188, 3.916, 8.243], [7.902, 7.932, 10.176], [1.551, 1.485, 11.674], [8.873, 7.211, 5.626], [7.969, 4.474, 8.62], [9.904, 9.843, 5.614], [2.728, 4.519, 6.828], [6.569, 3.589, 14.58], [0.227, 0.651, 6.155], [0.451, 7.987, 6.996], [4.494, 1.259, 5.692], [1.136, 2.712, 12.649], [9.155, 10.172, 9.984], [8.109, 4.326, 10.186], [3.273, 8.774, 9.133], [1.574, 1.688, 10.05], [5.421, 8.639, 12.666], [8.563, 2.838, 6.232], [3.078, 1.143, 12.166], [8.208, 5.837, 6.203], [5.61, 1.485, 12.953], [2.876, 1.287, 7.78], [4.485, 2.133, 15.241], [8.455, 3.114, 7.846], [5.592, 3.574, 6.098], [3.371, 4.674, 13.427], [9.53, 8.482, 6.442], [0.432, 0.506, 7.771], [6.58, 5.996, 6.155], [1.726, 0.815, 5.493], [2.98, 7.798, 12.988], [4.114, 5.325, 7.089], [0.811, 6.047, 8.782], [7.326, 1.817, 5.817], [8.661, 7.43, 11.53], [4.696, 6.132, 11.765], [4.549, 1.784, 11.737], [4.278, 7.707, 12.004], [1.43, 6.865, 7.53], [5.932, 2.082, 14.5], [1.761, 5.754, 6.379], [9.465, 4.573, 10.988], [0.222, 4.01, 10.158], [8.563, 4.352, 5.547], [4.458, 3.375, 11.444], [5.712, 1.647, 7.931], [4.348, 9.749, 8.408], [5.797, 2.002, 6.36], [8.333, 10.359, 12.576], [2.737, 7.598, 8.16], [9.898, 2.016, 5.851], [8.166, 2.996, 22.693], [9.64, 9.995, 24.078], [1.557, 8.259, 20.797], [9.642, 2.995, 24.078], [1.802, 8.245, 22.975], [6.822, 8.215, 20.869], [0.436, 4.743, 24.446], [2.916, 6.495, 22.69], [9.7, 0.653, 16.576], [5.636, 6.497, 22.496], [8.494, 1.246, 24.506], [3.243, 4.745, 24.504], [8.164, 6.498, 22.694], [4.268, 8.152, 20.639], [5.55, 3.109, 20.319], [2.819, 8.292, 19.033], [0.435, 8.246, 24.449], [9.596, 6.158, 11.199], [5.635, 9.995, 22.497], [5.486, 9.809, 20.355], [6.819, 4.749, 20.768], [0.346, 6.553, 20.338], [0.389, 2.994, 22.49], [5.684, 1.245, 24.453], [2.918, 2.995, 22.69], [8.495, 8.247, 24.507], [4.389, 2.994, 24.08], [4.565, 7.227, 18.342], [7.053, 1.246, 22.982], [3.242, 1.246, 24.503], [7.811, 8.642, 16.301], [9.186, 2.8, 18.614], [7.054, 4.746, 22.98], [9.125, 9.871, 18.811], [5.5, 6.563, 20.247], [10.474, 10.066, 20.482], [0.386, 9.994, 22.491], [9.937, 7.065, 15.214], [0.387, 6.496, 22.491], [8.496, 4.748, 24.506], [8.243, 8.166, 19.318], [7.051, 8.246, 22.983], [1.805, 4.743, 22.975], [1.531, 1.196, 20.818], [6.016, 7.836, 16.997], [2.487, 1.139, 18.964], [9.872, 7.217, 18.535], [4.386, 9.995, 24.081], [9.495, 8.215, 20.858], [4.348, 4.94, 20.161], [1.936, 6.423, 19.02], [8.05, 4.554, 18.802], [1.804, 1.246, 22.974], [9.64, 6.496, 24.078], [8.646, 4.806, 16.917], [5.684, 4.744, 24.45], [9.448, 1.249, 20.752], [4.387, 6.494, 24.08], [5.639, 2.994, 22.496], [2.693, 4.498, 19.084], [6.524, 9.366, 18.615], [2.83, 4.404, 17.127], [3.242, 8.245, 24.502], [7.051, 6.52, 18.74], [0.435, 1.246, 24.446], [6.283, 1.198, 20.648], [1.47, 4.693, 20.848], [1.222, 9.931, 18.879], [10.42, 2.949, 20.415], [2.914, 9.995, 22.691], [8.164, 9.996, 22.694], [5.683, 8.245, 24.455], [2.318, 8.624, 17.058], [3.86, 8.237, 10.516], [3.912, 10.218, 19.143], [10.481, 8.953, 16.842], [3.147, 10.243, 15.464], [9.515, 4.86, 20.188], [4.332, 4.526, 15.45], [1.061, 9.33, 14.794], [7.736, 0.962, 17.72], [9.922, 8.503, 11.821], [0.876, 7.502, 13.538], [6.242, 6.246, 15.769], [6.864, 0.935, 15.192], [6.962, 9.372, 14.076], [6.555, 3.204, 18.584], [2.19, 1.201, 16.982], [8.231, 5.42, 14.938], [3.816, 2.599, 19.449], [10.033, 3.58, 14.775], [1.279, 2.95, 18.899], [0.302, 2.668, 16.738], [5.152, 9.024, 15.677]]}, "structure_after_r2SCAN": {"cell_angstrom": [10.5, 10.5, 30.0], "elements": "O O O Si O Si Si Si Si O O O Si O O Si O O Si O Si O O Si O Si O Si O Si O O O O O Si O O Si O Si O O O O O O Si O O O O O O O Si O Si Si Si Si O Si O O O O O Si O O O O Hf O Hf Hf O O O O O O O O O Hf Hf O O O Hf O Hf O O O O Hf O Hf O O O Hf O Hf Hf O O O O Hf Hf Hf O Hf Hf O Hf O O O Hf Hf Hf O O O Hf O Hf O O O O O O O O Hf O O O O O O Th La O La O La O Th O O Th O O Th O O O La O", "tags": "1010011110010111110000110000100011111101010100100001000111101011010101002212212212222111212111222221221121112122122111121111221212211121211112221111111111111111111111", "positions_angstrom": [[2.571, 5.032, 10.662], [8.64, 5.703, 7.774], [2.056, 9.754, 9.402], [5.654, 4.928, 6.964], [6.681, 10.021, 9.073], [5.362, 0.371, 8.872], [0.095, 3.574, 13.192], [3.76, 4.764, 11.799], [1.51, 4.733, 9.48], [6.353, 4.644, 8.41], [8.553, 8.902, 7.655], [0.76, 4.968, 12.87], [1.719, 0.686, 8.755], [7.844, 7.089, 12.792], [9.218, 3.584, 12.278], [9.612, 9.976, 11.549], [4.848, 0.976, 10.262], [0.586, 0.05, 11.831], [2.967, 1.622, 6.185], [2.766, 3.223, 5.874], [8.082, 9.222, 9.153], [2.188, 3.916, 8.243], [7.889, 7.862, 10.078], [1.589, 1.291, 11.647], [8.873, 7.211, 5.626], [7.969, 4.474, 8.62], [9.904, 9.843, 5.614], [2.728, 4.519, 6.828], [6.507, 3.317, 14.405], [0.227, 0.651, 6.155], [0.451, 7.987, 6.996], [4.494, 1.259, 5.692], [1.062, 2.378, 12.717], [9.164, 10.131, 9.984], [8.091, 4.305, 10.175], [3.312, 8.776, 9.08], [1.57, 1.662, 10.058], [5.534, 8.592, 12.482], [8.563, 2.838, 6.232], [3.112, 1.004, 12.145], [8.208, 5.837, 6.203], [5.684, 1.302, 12.758], [2.876, 1.287, 7.78], [4.399, 1.816, 14.963], [8.455, 3.114, 7.846], [5.592, 3.574, 6.098], [3.298, 4.73, 13.326], [9.53, 8.482, 6.442], [0.432, 0.506, 7.771], [6.58, 5.996, 6.155], [1.726, 0.815, 5.493], [3.095, 7.826, 12.926], [4.114, 5.325, 7.089], [0.811, 6.047, 8.782], [7.326, 1.817, 5.817], [8.626, 7.31, 11.414], [4.743, 6.076, 11.659], [4.546, 1.692, 11.666], [4.36, 7.663, 11.906], [1.43, 6.865, 7.53], [5.896, 1.817, 14.337], [1.761, 5.754, 6.379], [9.476, 4.453, 10.953], [0.228, 3.942, 10.093], [8.563, 4.352, 5.547], [4.418, 3.298, 11.438], [5.712, 1.647, 7.931], [4.375, 9.71, 8.287], [5.797, 2.002, 6.36], [8.473, 10.289, 12.602], [2.737, 7.598, 8.16], [9.898, 2.016, 5.851], [7.902, 2.327, 22.269], [9.376, 9.326, 23.653], [1.327, 7.616, 20.384], [9.378, 2.326, 23.653], [1.539, 7.576, 22.55], [6.594, 7.567, 20.459], [0.172, 4.074, 24.021], [2.652, 5.826, 22.266], [9.465, 0.051, 16.182], [5.373, 5.828, 22.072], [8.231, 0.577, 24.082], [2.98, 4.076, 24.08], [7.9, 5.829, 22.27], [4.042, 7.503, 20.207], [5.315, 2.47, 19.9], [2.624, 7.632, 18.591], [0.171, 7.577, 24.024], [9.602, 6.045, 11.17], [5.372, 9.326, 22.072], [5.272, 9.16, 19.944], [6.573, 4.109, 20.373], [0.126, 5.912, 19.915], [0.125, 2.325, 22.065], [5.42, 0.576, 24.029], [2.654, 2.326, 22.265], [8.231, 7.578, 24.082], [4.126, 2.325, 23.656], [4.362, 6.588, 17.906], [6.789, 0.577, 22.557], [2.978, 0.577, 24.079], [7.722, 7.854, 15.909], [9.011, 2.292, 18.149], [6.79, 4.077, 22.556], [8.984, 9.174, 18.389], [5.271, 5.92, 19.841], [10.29, 9.398, 20.05], [0.123, 9.325, 22.066], [10.027, 6.67, 14.824], [0.123, 5.827, 22.067], [8.232, 4.079, 24.081], [8.063, 7.51, 18.93], [6.787, 7.578, 22.559], [1.541, 4.075, 22.55], [1.296, 0.51, 20.404], [5.806, 7.356, 16.658], [2.283, 0.472, 18.547], [9.665, 6.53, 18.176], [4.123, 9.326, 23.656], [9.271, 7.563, 20.484], [4.137, 4.288, 19.682], [1.746, 5.774, 18.63], [7.82, 3.989, 18.447], [1.54, 0.577, 22.549], [9.376, 5.827, 23.653], [8.339, 4.458, 16.621], [5.42, 4.076, 24.026], [9.201, 0.595, 20.193], [4.123, 5.825, 23.656], [5.375, 2.325, 22.071], [2.437, 3.819, 18.705], [6.365, 8.762, 18.238], [2.446, 3.731, 16.757], [2.978, 7.576, 24.078], [6.809, 5.912, 18.383], [0.171, 0.577, 24.021], [6.078, 0.553, 20.215], [1.231, 4.013, 20.424], [1.065, 9.242, 18.46], [10.182, 2.311, 19.988], [2.651, 9.327, 22.266], [7.9, 9.327, 22.269], [5.419, 7.576, 24.031], [2.233, 7.991, 16.596], [3.913, 8.203, 10.434], [3.726, 9.58, 18.73], [10.373, 8.426, 16.411], [3.083, 9.726, 14.986], [9.277, 4.228, 19.85], [4.168, 4.15, 15.323], [0.933, 8.954, 14.429], [7.611, 0.451, 17.579], [9.896, 8.349, 11.706], [0.95, 7.122, 13.183], [5.941, 5.814, 15.415], [6.793, 0.678, 15.087], [7.048, 9.154, 13.978], [6.357, 2.594, 18.2], [1.99, 0.535, 16.572], [8.05, 5.217, 14.708], [3.596, 1.94, 19.036], [9.989, 3.493, 14.655], [1.055, 2.244, 18.505], [0.167, 2.061, 16.312], [5.154, 8.722, 15.41]]}, "run_times": ["melt and quench of 2 cells with the learned potential PET-MAD, 64 runs (166 atoms): 2,621 to 6,286 s each on 4 vCPUs (AMD EPYC, Intel Xeon).", "r²SCAN relaxation, 128 runs (166 atoms): 142 to 2,035 s each on 16 vCPUs (AMD EPYC, Intel Xeon).", "HSE06 single point, 4 runs (166 atoms): 445 to 639 s each on 16 vCPUs (AMD EPYC)."]}